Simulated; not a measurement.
{"formula": "Ru2HfSi", "space_group": "Cmcm", "property": "Mössbauer parameters", "of": {"nucleus": "99Ru"}, "method": {"name": "r²SCAN", "program": "dft", "known_error": "In our tests its isomer shifts missed 11 measured ones by 0.06 mm/s on average, of a range of 1.9."}, "notes": ["The parameters are for atoms at rest. Velocities are for the γ ray of 89.4 keV. The coupling is eQVzz, for the excited level's tabulated quadrupole moment Q of +231 mb (Stone, IAEA, INDC(NDS)-0833, 2021).", "The isomer shift is against Ru metal, from the density at the nucleus by a straight line that is fitted to the measured shifts of 11 sites. Four of those are complex ions, which we calculated in salts of our own choice. We haven't compared this nucleus's calculated couplings with measured ones.", "Spin–orbit coupling is left out, which can move the gradients at and beside Hf. In our tests it moved some heavy elements' by next to nothing, and Bi's in Bi₂Se₃ by over half."], "structure": {"cell": {"a": 3.13, "b": 10.379, "c": 7.336}, "sites": [["Ru", "8f", 0, 0.138, 0.0395], ["Hf", "4c", 0, 0.4614, 0.25], ["Si", "4c", 0, 0.7376, 0.25]], "relaxed_in": "r²SCAN", "starting_structure": "a calculated one from the Alexandria database"}, "values": {"sites": {"Ru": {"isomer_shift_mm_per_s": -0.27, "quadrupole_coupling_mm_per_s": -0.68, "Vzz_1e21_V_per_m2": -8.73, "asymmetry": 0.67, "Vzz_axis": "at 55° to its shortest bond (to Si)"}}}, "ground_state": {"method": "r²SCAN", "program": "dft", "energy_above_hull_meV_per_atom": 83, "magnetic_order": "none"}, "notes_on_the_results": {"notes": ["By Löwdin's projections, Ru's d orbitals hold 7.43 electrons, and dxy + dx²−y² − (dxz + dyz)/2 − dz² is −0.14, with z along the axis of Vzz. These counts move charge from anions to cations, so they compare only between sites with like neighbours, and to about 0.03 electron. A positive imbalance makes Vzz more positive, but uneven p orbitals, which aren't counted, often outweigh it.", "The remaining notes are on the crystal's structure and ground state.", "The crystal lies 83 meV per atom above another structure of this formula, one from the Materials Project in space group Fm-3m."]}, "run_times": {"this_property": ["r²SCAN single point with electric field gradients, 2 runs (8 atoms): 7 s (1,600 k-points) and 34 s (3,456 k-points) on 16 vCPUs.", "r²SCAN single point (8 atoms, 800 k-points): 48 s on 4 vCPUs (Intel Xeon).", "Together these used 14 vCPU-minutes."]}}